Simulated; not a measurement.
{"formula": "CaIr2O6", "space_group": "P-31m", "property": "vacancy", "of": {"defect": "Ir vacancy", "charge": 0}, "method": {"name": "r²SCAN supercell, relaxed in a fixed cell", "program": "dft", "known_error": "In 25 pure metals the vacancy's energy was 0.3 eV from the measured one on average and up to 1.1 eV off, and five vacancies other than O's in compounds with a gap were 0.2 to 1.1 eV too low; no alloy or metallic compound was checked, and of magnetic compounds only two oxides, whose O vacancies were 0.3 and 0.9 eV too high."}, "notes": ["Those differ slightly, which adds to the error of any difference between the runs, and can by itself fail a check.", "Only the neutral defect was calculated, though in a crystal with a gap a charged one may cost less.", "The values leave out spin–orbit coupling.", "The remaining notes are on the crystal's structure and ground state.", "The ground state's two gaps alone don't show whether spin–orbit coupling has inverted the bands.", "With spin–orbit coupling a gap in r²SCAN is usually too narrow, unless the bands are inverted, so it needn't be nearer the real one than the gap without.", "The magnetic orders were compared without spin–orbit coupling, which is strong on Ir, and can change which is lowest.", "r²SCAN can choose the wrong magnetic order, or give one to a crystal that really has none."], "caution": "The crystal's structure or ground state is in some doubt; see the notes after the results.", "structure": {"cell": {"a": 5.214, "c": 4.92}, "sites": [["Ca", "1a", 0, 0, 0], ["Ir", "2d", "1/3", "2/3", 0.5], ["O", "6k", 0.3651, 0, 0.2882]], "relaxed_in": "r²SCAN", "starting_structure": "a calculated one, made by putting other elements into a structure from the Materials Project or the Crystallography Open Database and relaxing it with the learned potential PET-OMat"}, "values": {"formation_energy_with_its_atom_put_in_its_element_eV": null, "element_as": null, "change_of_net_moment_muB": null}, "ground_state": {"method": "r²SCAN", "program": "dft", "energy_above_hull_meV_per_atom": 15, "magnetic_order": "antiferromagnetic", "kind_of_order_is_decided_in_this_method": false}, "notes_on_the_results": {"notes": ["Its energy isn't settled. It changes the moments of atoms over 5.1 Å away by up to 1.5 μB, so the supercell has left the crystal's magnetic state. In a supercell of 72 atoms that repeats every 10.3 Å, the calculation gave 4.02 eV for the vacancy, against fcc Ir (space group Fm-3m). The cell's net moment changed by 1.00 μB. A lone vacancy's energy in this crystal may be very different, so nothing here counts as a value. A learned potential (PET-OMat) gave DFT its first guess. Six further starting structures for DFT had a new bond or two between the vacancy's anions. Those gave no clearly lower form.", "The remaining notes are on the crystal's structure and ground state.", "Another structure of this formula, one built by analogy with a form of CaTa₂O₆, in space group Pnma, lies 11 meV per atom below the crystal.", "The magnetic order is undecided, since the states that were compared may fill their orbitals differently.", "In its magnetic order, a distortion strains the crystal by up to 1.4% and shifts atoms by up to 0.02 Å, which is averaged out in the structure that is given.", "Without a U, the gap in r²SCAN of a compound with moments on an open d shell can be several times too narrow.", "By the formula's charges, its Ir has four 5d electrons, and in an octahedron spin–orbit coupling usually leaves such an ion with no moment (J = 0). So the real crystal may well have no moments on Ir, and no order of them. In our tests K₂OsBr₆ and Ba₂YIrO₆ kept their moments even with the coupling, though both are really non-magnetic (Warzanowski et al., doi:10.1103/PhysRevB.108.125120, 2023; and Hammerath et al., arXiv:1707.06027, 2017)."]}, "run_times": {"this_property": ["The learned potential PET-OMat, relaxations of a supercell with a vacancy (71 atoms, 1 defect position): 71 s on 16 vCPUs (Intel Xeon).", "r²SCAN relaxation in a fixed cell, with its SCF unconverged, 2 runs (71 atoms, 18 k-points, spin-polarised): 14 min (1 step) and 17 min on 16 vCPUs (AMD EPYC).", "r²SCAN relaxation in a fixed cell, 2 runs (71 atoms, 18 k-points, spin-polarised): 38 min (7 steps) and 63 min (10 steps) on 32 vCPUs (AMD EPYC).", "r²SCAN single point, 2 runs (71 atoms, 18 k-points, spin-polarised): 3.5 to 3.6 min each on 16 vCPUs (AMD EPYC).", "r²SCAN single point, 15 runs (spin-polarised): from 8 s (18 atoms, 72 k-points) to 2.5 min (71 atoms, 18 k-points) on 16 vCPUs (AMD EPYC), summing to 21 min.", "r²SCAN relaxation in a fixed cell, 8 runs (18 k-points, spin-polarised): from 1.8 min (71 atoms, 6 steps) to 9.5 min (71 atoms, 24 steps) on 16 vCPUs (AMD EPYC), summing to 37 min.", "Together these used 80 vCPU-hours.", "Its runs, timed or not, include those on the perfect crystal, but not any shared ones behind its element's energy."]}}